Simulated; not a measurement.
{"formula": "C12H24S4", "space_group": "P2_1", "property": "orbital make-up of the electronic states", "method": {"name": "r²SCAN+rVV10, with Löwdin's projections of the states", "program": "our DFT code", "known_error": "In our tests on 61 crystals, our DFT code and VASP agreed within 0.05 eV on a centre and 1 point on a share nine times in ten, but another choice of orbitals often changes a share by 10 to 60% of itself, and typically moves a centre by 0.1 eV, or by 0.3 for an early metal's d and 0.7 for a metal's p."}, "notes": ["Our DFT code projects the states on free atoms' orbitals, made orthogonal by Löwdin's method, and our own script averages over energy, so counts and shares are approximate.", "A shell's centre is the mean energy of the middle 80% of its filled states, over all its element's atoms, and its marks are the means around their 10% and 90% points. Its count includes its share of the bonds, so a formally empty shell has one too.", "Energies are from the valence-band top, and states are counted down to −12 eV, or −17 for C 2p and S 3p. A shell may have gaps between its marks, so its centre is a mean and needn't be a level. Weight in a distant band can pull a mark far out, and the centre too.", "The shares of the highest filled and the lowest empty state are means over any states that are degenerate with them. Those within 0.3 eV can differ, since a flatter band nearby can outweigh that state.", "The rest of the states lies in shells that aren't named, such as most elements' outer s, or in no orbital, as between the atoms.", "The remaining notes are on the crystal's structure and ground state.", "In a crystal of molecules, the gap in r²SCAN+rVV10 was typically 35 to 45% narrower than by G₀W₀ in our tests."], "structure": {"cell": {"a": 5.362, "b": 7.917, "c": 17.527, "beta": 96.63}, "sites": [["C", "2a", -0.0042, 0, 0.1895], ["C", "2a", 0.0384, 0.5124, 0.6189], ["C", "2a", 0.0321, 0.8062, 0.0808], ["C", "2a", 0.0599, 0.6638, 0.6729], ["C", "2a", 0.1719, 0.9354, 0.1338], ["C", "2a", 0.206, 0.0135, 0.4343], ["C", "2a", 0.2629, 0.6601, 0.4226], ["C", "2a", 0.3903, 0.4697, 0.1154], ["C", "2a", 0.387, 0.9186, 0.8271], ["C", "2a", 0.4568, 0.5393, 0.3109], ["C", "2a", 0.4586, 0.6858, 0.3673], ["C", "2a", 0.4601, 0.6163, 0.0662], ["H", "2a", -0.0351, 0.7034, 0.1146], ["H", "2a", 0.0159, 0.7812, 0.6414], ["H", "2a", 0.0563, 0.3959, 0.6527], ["H", "2a", 0.0657, 0.395, 0.7767], ["H", "2a", 0.0761, 0.6447, 0.3909], ["H", "2a", 0.1322, 0.3654, 0.9511], ["H", "2a", 0.1711, 0.5575, 0.8421], ["H", "2a", 0.1965, 0.5134, 0.5845], ["H", "2a", 0.2352, 0.0398, 0.0998], ["H", "2a", 0.2067, 0.1186, 0.4748], ["H", "2a", 0.2516, 0.6754, 0.7013], ["H", "2a", 0.2185, 0.9008, 0.8558], ["H", "2a", 0.2307, 0.5014, 0.1464], ["H", "2a", 0.2739, 0.53, 0.2765], ["H", "2a", 0.3032, 0.5449, 0.4563], ["H", "2a", 0.3326, 0.3606, 0.0791], ["H", "2a", 0.3375, 0.8787, 0.1664], ["H", "2a", 0.3652, 0.0324, 0.4015], ["H", "2a", 0.3559, 0.1989, 0.5998], ["H", "2a", 0.4105, 0.0731, 0.9737], ["H", "2a", 0.4222, 0.8034, 0.335], ["H", "2a", 0.4241, 0.7994, 0.7994], ["H", "2a", 0.443, 0.2127, 0.8971], ["H", "2a", 0.4941, 0.4199, 0.3416], ["S", "2a", 0.1524, 0.156, 0.2537], ["S", "2a", 0.2034, 0.7176, 0.0073], ["S", "2a", 0.2576, 0.8266, 0.4938], ["S", "2a", 0.302, 0.0741, 0.7522]], "relaxed_in": "r²SCAN+rVV10", "starting_structure": "a measured one from the Crystallography Open Database"}, "values": {"filled_shells": {"C 2p": {"electrons_per_atom": 3.3, "centre_eV": -5.61, "lower_mark_eV": null, "upper_mark_eV": -3.0}, "H 1s": {"electrons_per_atom": 0.7, "centre_eV": -5.57, "lower_mark_eV": -10.2, "upper_mark_eV": -2.8}, "S 3p": {"electrons_per_atom": 4.2, "centre_eV": -2.47, "lower_mark_eV": -8.0, "upper_mark_eV": -0.2}}, "shares_within_0.3_eV_of_the_valence_band_top_percent": {"S 3p": 84, "C 2p": 8, "H 1s": 6, "the rest": 2}, "shares_within_0.3_eV_of_the_conduction_band_bottom_percent": {"S 3p": 27, "C 2p": 18, "H 1s": 16, "the rest": 39}, "shares_of_the_highest_filled_state_percent": {"S 3p": 85, "C 2p": 8, "H 1s": 6, "the rest": 1}, "shares_of_the_lowest_empty_state_percent": {"S 3p": 28, "H 1s": 18, "C 2p": 16, "the rest": 38}}, "ground_state": {"method": "r²SCAN+rVV10", "program": "our DFT code", "energy_above_hull_meV_per_atom": 67, "magnetic_order": "none"}, "notes_on_the_results": {"notes": ["Part of C 2p lies far down, among the s bands, which pull its lower mark down to −10.8 eV, so that isn't given as a value.", "The remaining notes are on the crystal's structure and ground state.", "Its volume ends 7% smaller than in the measured structure from which it began. The calculation leaves out thermal and zero-point expansion."]}, "run_times": {"this_property": ["Our DFT code, r²SCAN+rVV10 single point with density of states (80 atoms, 60 k-points, 308-point k-mesh for the density of states): 3.1 min on 16 vCPUs (AMD EPYC)."]}}